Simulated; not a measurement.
{"formula": "NbV3O10", "space_group": "P-4m2", "property": "phonon spectrum", "method": {"name": "harmonic phonons by finite displacements in r²SCAN+rVV10", "program": "Our DFT code for the forces and phonopy 4.13 for the interpolation, with our own scripts for the force constants and sums", "known_error": "In our tests of r²SCAN, 11 of 136 crystals with a measured structure had an imaginary mode, and in 7 crystals whose lowest mode was at 20i to 73i cm⁻¹, VASP's lay within 9 cm⁻¹ of it."}, "notes": ["The force constants are from frozen waves at 7 distinct wavevectors, on a superlattice that is at least 15 Å across.", "The LO–TO splitting is from Born charges and ε∞ found by perturbation theory in our DFT code with r²SCAN.", "The optical frequencies at Γ are without the shift of the longitudinal modes.", "The zone's boundary is listed only where a wave doubles the cell.", "The dispersion's lines are in the reciprocal axes of the conventional cell, and run from Γ up to the wave that doubles the primitive cell. A point with * is interpolated, which is least sure for the lowest branches, and can make a real mode imaginary. At ζ = 0 the longitudinal modes have their shift for that direction.", "A negative frequency is an imaginary one.", "The remaining notes are on the crystal's structure and ground state.", "The gap in r²SCAN+rVV10 is typically 20 to 30% too narrow, by our tests."], "caution": "Some of these results are doubtful; see the notes after them.", "values": {"has_imaginary_modes": true, "most_imaginary_frequency_cm-1": -157, "most_imaginary_at": "M", "highest_frequency_cm-1": 1068, "optical_frequencies_at_gamma_cm-1": [-50, -47, -47, 92, 129, 129, 173, 173, 176, 176, 185, 231, 253, 263, 263, 320, 325, 325, 359, 359, 361, 393, 393, 416, 448, 476, 476, 522, 522, 606, 666, 666, 725, 725, 884, 912, 932, 980, 983], "highest_longitudinal_frequency_at_gamma_cm-1": 1041, "frequencies_at_zone_boundary_cm-1": {"M": [-157, 74, 88, 88, 103, 108, 111, 111, 135, 167, 171, 172, 215, 215, 259, 259, 277, 293, 313, 355, 377, 377, 384, 384, 405, 411, 412, 434, 501, 501, 509, 561, 628, 628, 660, 717, 909, 943, 960, 960, 982, 982], "A": [-88, 26, 47, 47, 83, 122, 122, 131, 149, 160, 162, 192, 192, 196, 254, 254, 274, 301, 308, 365, 378, 378, 383, 388, 388, 399, 430, 440, 486, 497, 497, 508, 617, 617, 674, 738, 879, 879, 885, 903, 1060, 1060], "Z": [-81, -81, 28, 28, 73, 73, 96, 102, 105, 133, 133, 158, 178, 178, 196, 228, 267, 267, 338, 339, 339, 375, 375, 396, 402, 402, 403, 407, 477, 477, 510, 570, 619, 655, 655, 711, 711, 867, 870, 917, 1054, 1068], "X": [-60, 70, 72, 79, 88, 118, 128, 137, 141, 158, 158, 162, 202, 214, 226, 254, 266, 301, 318, 338, 351, 369, 377, 388, 392, 399, 406, 464, 476, 502, 508, 526, 639, 666, 673, 725, 901, 930, 934, 953, 981, 982], "R": [-46, -32, 66, 77, 84, 105, 110, 115, 143, 150, 167, 167, 184, 185, 228, 229, 274, 304, 325, 325, 357, 366, 369, 390, 407, 412, 414, 430, 464, 478, 504, 542, 640, 655, 676, 711, 831, 838, 896, 910, 1060, 1060]}, "dispersion_cm-1": {"(ζ, 0, 0)": {"ζ = 0": [-50, -47, 0, 0, 0, 82, 92, 129, 149, 173, 176, 176, 185, 231, 234, 253, 263, 313, 320, 325, 331, 359, 361, 374, 393, 411, 416, 448, 476, 522, 522, 558, 606, 666, 699, 725, 884, 912, 932, 960, 980, 983], "ζ = 1/4*": [-59, 27, 37, 55, 75, 97, 126, 128, 140, 164, 166, 169, 198, 216, 235, 250, 267, 305, 317, 334, 343, 362, 363, 390, 393, 402, 409, 457, 476, 516, 518, 538, 620, 666, 689, 725, 891, 921, 932, 957, 981, 983], "ζ = 1/2": [-60, 70, 72, 79, 88, 118, 128, 137, 141, 158, 158, 162, 202, 214, 226, 254, 266, 301, 318, 338, 351, 369, 377, 388, 392, 399, 406, 464, 476, 502, 508, 526, 639, 666, 673, 725, 901, 930, 934, 953, 981, 982]}, "(ζ, ζ, 0)": {"ζ = 0": [-50, -47, 0, 0, 0, 82, 92, 129, 149, 173, 176, 176, 185, 231, 234, 253, 263, 313, 320, 325, 331, 359, 361, 374, 393, 411, 416, 448, 476, 522, 522, 558, 606, 666, 699, 725, 884, 912, 932, 960, 980, 983], "ζ = 1/4*": [-108, 42, 60, 73, 105, 106, 124, 125, 139, 149, 151, 168, 206, 216, 233, 253, 285, 297, 321, 350, 360, 362, 373, 382, 398, 405, 407, 455, 469, 513, 513, 555, 612, 666, 671, 724, 897, 934, 935, 959, 982, 982], "ζ = 1/2": [-157, 74, 88, 88, 103, 108, 111, 111, 135, 167, 171, 172, 215, 215, 259, 259, 277, 293, 313, 355, 377, 377, 384, 384, 405, 411, 412, 434, 501, 501, 509, 561, 628, 628, 660, 717, 909, 943, 960, 960, 982, 982]}, "(0, 0, ζ)": {"ζ = 0": [-50, -47, -47, 0, 0, 0, 93, 129, 129, 173, 173, 176, 176, 185, 231, 253, 263, 263, 320, 325, 325, 359, 359, 361, 393, 393, 416, 448, 476, 476, 522, 553, 608, 666, 666, 725, 725, 884, 914, 932, 980, 1041], "ζ = 1/4*": [-38, -38, 59, 74, 74, 75, 82, 93, 93, 150, 150, 167, 174, 174, 219, 242, 268, 268, 328, 336, 336, 367, 367, 373, 399, 399, 410, 436, 479, 479, 511, 565, 617, 661, 661, 720, 720, 867, 876, 923, 1027, 1060], "ζ = 1/2": [-81, -81, 28, 28, 73, 73, 96, 102, 105, 133, 133, 158, 178, 178, 196, 228, 267, 267, 338, 339, 339, 375, 375, 396, 402, 402, 403, 407, 477, 477, 510, 570, 619, 655, 655, 711, 711, 867, 870, 917, 1054, 1068]}}, "density_of_states": {"bin_width_cm-1": 100, "percent_of_modes": [11, 18, 10, 18, 11, 6, 7, 3, 4, 5, 4], "percent_imaginary": 2.5}, "mean_frequency_cm-1": null, "zero_point_energy_meV_per_atom": null, "vibrational_entropy_J_per_K_mol_atoms": null, "isochoric_heat_capacity_J_per_K_mol_atoms": null}, "structure": {"cell": {"a": 6.606, "c": 4.111}, "sites": [["Nb", "1a", 0, 0, 0], ["V", "1b", 0.5, 0.5, 0], ["V", "2g", 0, 0.5, 0.1527], ["O", "2g", 0, 0.5, 0.7663], ["O", "4j", 0.2278, 0, 0.7417], ["O", "4k", 0.2836, 0.5, 0.2299]], "relaxed_in": "r²SCAN+rVV10", "starting_structure": "a calculated one from the Materials Project"}, "ground_state": {"method": "r²SCAN+rVV10", "program": "our DFT code", "energy_above_hull_meV_per_atom": 98, "magnetic_order": "none"}, "notes_on_the_results": {"notes": ["There are imaginary modes at 7 of the 7 wavevectors that were calculated. The lowest calculated mode is 157i cm⁻¹ at M. It has 71% of its kinetic energy on O and 29% on V, and moves the atoms mostly perpendicular to c. O moves furthest. So the crystal would distort at 0 K, unless zero-point motion prevents it. Heat can make such a structure stable, which harmonic phonons can't show.", "The sums over the modes don't count as values, since they need every mode to be real. With every imaginary mode, which is 2.5% of all, taken as a real one of the same size, the sums over the zone give a mean frequency of 401 cm⁻¹, a zero-point energy of 74.6 meV per atom, and at 298 K an entropy of 20.4 and a heat capacity of 18.0 J/(K·mol of atoms). The lowest gap in the spectrum runs from 570 to 606 cm⁻¹."]}, "run_times": {"this_property": ["Our DFT code, r²SCAN+rVV10 single point (14 atoms, 128 k-points): 23 s on 4 vCPUs (AMD EPYC).", "Our DFT code, r²SCAN+rVV10 single point, 49 runs: from 8 s (14 atoms, 128 k-points) to 34 s (28 atoms, 4×4×4 k-mesh) on 16 vCPUs, summing to 14 min.", "Our DFT code, r²SCAN+rVV10 single point, 34 runs: from 12 s (28 atoms, 64 k-points) to 66 s (56 atoms, 32 k-points) on 16 vCPUs, summing to 15 min.", "Our DFT code, r²SCAN DFPT permittivity and Born charges with their ground state (14 atoms, 80 k-points, further k-points of its own for the field's response): 22 s on 16 vCPUs (AMD EPYC).", "phonopy, phonon spectrum and thermal properties from given force constants (14 atoms): 3 s on 4 vCPUs (AMD EPYC).", "phonopy, phonon density of states from given force constants (14 atoms): 2 s on 4 vCPUs (AMD EPYC).", "phonopy, phonon dispersion from given force constants (14 atoms): 2 s on 4 vCPUs (AMD EPYC).", "Together these used 7.9 vCPU-hours."]}}